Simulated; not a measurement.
{"material": "amorphous SiO₂/largely crystalline HfO₂ with an oxide layer of 75% Sm and 25% Ga", "family": "dipole layers between amorphous silica and largely crystalline hafnia", "design": {"dopant": "Sm", "codopant": "Ga", "share": 25}, "added_cations_1e14_per_cm2": {"Ga": 1.81, "Sm": 5.44}, "method": "Learned potentials made this structure. NEP89 quenched the two films, and PET-MAD relaxed them, and then, with every mass set to 25 u, melted the middle of the stack at 5000 K, held it at 3200 K for 4.5 ps, cooled it to 1400 K in 9 ps and then to 100 K, and relaxed it. r²SCAN in our DFT code at 500 eV (PAW, Γ point, dipole correction) then relaxed it for up to 12 steps, towards 0.12 eV/Å. Atoms tagged 0 stayed where the potentials put them, and those tagged 2 moved as one body. The undoped stacks' and crystalline oxides' values were calculated beforehand in our DFT code, with the same PAW files. A threshold shift is the vacuum step of a blank, which is the same stack with a layer of HfO₂, less this stack's. The learned potential is poor for open 4f shells, so it melted Y in place of Sm, and only the DFT relaxation tells the two apart. There Sm is trivalent, with its 4f electrons held in the core, so their levels are left out of the gap.", "check_against_measurements": "This method missed its check: for six elements, differences between mean shifts were 0.32 V off, where 0.25 was allowed and predicting no change gives 0.44. That supports a large change's direction, and not its size. The other quantities are unchecked. No measured shift was compared for Ga. No measured shift was compared for Sm.", "limits": "There is no silicon channel, gate metal or fixed charge, and the layer was put at the interface by hand. The potentials have no explicit long-range electrostatics. PET-MAD's energies favour large dipoles more than r²SCAN's do, so it probably exaggerates differences between layers. The slab's free faces can set its gap. The melt's height is fixed by an assumed volume for each oxide, which the added thickness mostly repeats.", "note": "This is one small glass. Its step scatters from glass to glass by 0.6 to 1.2 V, depending on the layer, so only the mean of many is a prediction. A state's shares are as our DFT code divides it among the atoms, and another division would give other shares.", "caution": "Some of these results are doubtful; see the notes after them.", "zero_of_the_shifts": "The blank only adds HfO₂ to HfO₂, which should shift nothing, yet its vacuum step lies 0.26 ± 0.05 V from that of the stack with no layer, for an unknown cause. So the zero of these shifts is unsure by about that much, and those from the blank were mostly more negative than the measured ones.", "threshold_shift_of_all_cells_V": {"mean": -0.354, "standard_error": 0.072, "cells": 126, "mean_from_the_stack_with_no_layer": -0.102}, "r2SCAN": {"vacuum_step_hafnia_less_silica_eV": -2.119, "slab_gap_eV": 3.96, "highest_filled_state_shares": {"Si": 0.02, "O": 0.95, "Hf": 0.01, "Ga": 0.01, "Sm": 0.01}, "lowest_empty_state_shares": {"Si": 0.0, "O": 0.4, "Hf": 0.58, "Ga": 0.0, "Sm": 0.02}, "threshold_shift_V": 0.098, "largest_force_left_eV_per_angstrom": 0.031, "dopants": {"Ga": {"effective_coordination_number": 4.56, "oxygen_bond_angstrom": 1.913, "share_of_its_oxygens_on_Si": 0.3, "share_of_its_oxygens_on_Hf": 0.6}, "Sm": {"effective_coordination_number": 5.42, "oxygen_bond_angstrom": 2.328, "share_of_its_oxygens_on_Si": 0.42, "share_of_its_oxygens_on_Hf": 0.71}}, "Si_O_Si_bridges": 41, "oxygens_on_one_Si": 14, "O_O_bonds": 0}, "structure_from_the_learned_potentials": {"cell_angstrom": [10.5, 10.5, 29.0], "elements": "Si O Si O Si O Si Si O O O Si O Si O O O Si O O O O Si O Si O O O O Si O O O O O O Si Si Si Si Si O O O O O Si O O O O O O O O O Si O O O Si Si O O O Si O Si O O Si Si O O Hf Hf O O Hf O Hf O O O O Hf Hf O Hf O Hf O O Hf O O O O O Hf O Hf O O O O Hf O O O O Hf O O Hf O O Hf Hf O O Hf O Hf Hf O Hf O O O Hf O O O Hf O O O O O O Hf Hf O O Ga Sm O Sm O O Ga Sm Sm O Sm Sm O O O O O O O", "tags": "01010000111111011111110110011001001011101000011110000010000101001101001012122112212112211222111221112121111122121111221112221212122122122212122211111111111111111111", "positions_angstrom": [[3.743, 9.258, 7.175], [5.634, 2.982, 10.997], [0.996, 9.025, 6.334], [3.461, 1.484, 10.68], [5.669, 6.847, 7.341], [3.729, 0.395, 7.389], [1.188, 6.043, 6.014], [9.689, 3.949, 5.783], [9.945, 9.091, 11.982], [5.686, 7.523, 13.999], [0.772, 2.244, 11.012], [8.709, 1.346, 9.229], [1.538, 8.336, 10.594], [2.958, 4.32, 12.086], [6.398, 7.084, 8.766], [7.658, 6.005, 10.93], [8.701, 6.457, 13.311], [10.178, 3.416, 10.737], [0.32, 4.53, 9.757], [8.747, 0.293, 10.442], [6.858, 8.378, 20.055], [3.284, 3.97, 10.496], [3.985, 4.706, 6.136], [8.898, 2.768, 9.985], [5.746, 3.602, 12.517], [5.349, 4.508, 5.21], [6.988, 3.467, 7.044], [7.404, 9.073, 12.175], [4.505, 4.684, 12.7], [10.188, 5.199, 8.449], [9.614, 4.097, 7.41], [3.667, 8.874, 14.909], [8.946, 6.193, 8.733], [3.477, 3.138, 6.374], [1.717, 0.001, 12.146], [4.702, 2.614, 8.456], [8.316, 5.287, 12.239], [2.769, 5.093, 16.426], [4.297, 2.755, 10.07], [4.295, 1.884, 7.071], [1.903, 1.065, 10.903], [2.595, 9.152, 6.026], [4.532, 5.652, 7.386], [8.241, 4.316, 5.078], [0.747, 9.041, 7.945], [1.408, 8.112, 13.344], [1.047, 8.988, 12.031], [8.399, 8.357, 9.877], [9.569, 5.016, 16.239], [8.18, 1.117, 6.039], [0.695, 7.567, 5.667], [9.844, 1.242, 8.049], [0.072, 10.287, 5.846], [0.232, 5.026, 5.197], [1.628, 0.196, 9.568], [2.716, 5.594, 5.611], [6.854, 4.629, 5.892], [5.634, 1.477, 6.259], [7.288, 1.22, 8.45], [5.632, 2.482, 13.662], [9.772, 1.103, 6.397], [8.579, 9.344, 11.138], [5.046, 8.304, 6.839], [3.22, 8.6, 8.568], [9.601, 4.286, 11.999], [7.796, 6.903, 9.581], [6.85, 6.189, 6.402], [1.784, 9.128, 9.19], [0.929, 5.877, 7.625], [10.278, 2.436, 5.599], [5.31, 8.795, 14.997], [7.044, 1.832, 6.954], [6.231, 4.178, 16.224], [3.091, 3.045, 21.91], [8.205, 3.544, 16.473], [1.842, 6.537, 23.496], [5.945, 4.792, 23.92], [9.578, 3.146, 18.176], [2.89, 10.206, 19.761], [0.696, 4.788, 23.922], [1.843, 3.039, 23.496], [4.282, 1.197, 20.237], [8.34, 3.039, 21.91], [7.112, 3.154, 18.199], [6.988, 1.46, 20.031], [9.754, 8.287, 22.392], [7.092, 3.04, 23.496], [2.317, 3.153, 13.008], [3.099, 3.023, 19.786], [0.698, 8.288, 23.916], [4.505, 8.291, 22.392], [5.619, 10.041, 22.106], [0.816, 8.635, 16.431], [5.012, 2.535, 15.501], [4.457, 2.894, 18.243], [0.698, 1.29, 23.919], [8.339, 6.543, 21.909], [1.931, 1.493, 19.266], [1.115, 9.589, 19.156], [5.43, 8.474, 18.482], [3.138, 4.793, 23.868], [7.892, 6.602, 19.844], [0.368, 6.536, 22.106], [8.712, 1.811, 15.815], [3.988, 8.344, 20.035], [6.03, 1.346, 16.676], [7.988, 10.124, 19.857], [9.094, 6.636, 18.23], [0.37, 3.04, 22.106], [3.089, 10.039, 21.908], [3.75, 5.624, 17.628], [9.755, 4.788, 22.393], [4.331, 4.735, 20.179], [8.648, 8.5, 15.045], [2.477, 9.981, 16.197], [1.05, 0.89, 16.288], [8.389, 1.293, 23.868], [1.841, 10.038, 23.493], [10.379, 8.302, 18.295], [1.67, 4.387, 19.531], [9.49, 1.267, 20.235], [9.755, 1.29, 22.392], [5.947, 1.29, 23.921], [7.091, 6.54, 23.495], [8.284, 3.105, 19.859], [3.14, 8.29, 23.866], [5.636, 4.657, 18.34], [3.139, 1.292, 23.861], [9.424, 8.32, 20.233], [8.386, 4.791, 23.864], [4.505, 4.791, 22.393], [9.535, 4.859, 20.191], [8.39, 8.29, 23.868], [8.339, 10.041, 21.911], [0.046, 5.008, 18.247], [5.619, 3.04, 22.107], [3.09, 6.54, 21.909], [5.948, 8.293, 23.919], [6.977, 4.766, 19.99], [0.366, 10.039, 22.106], [6.204, 10.024, 14.539], [4.507, 1.29, 22.39], [7.093, 10.04, 23.497], [5.618, 6.542, 22.105], [6.425, 10.187, 18.446], [7.534, 8.013, 13.638], [2.836, 6.306, 19.684], [6.194, 6.596, 18.465], [10.404, 7.166, 14.89], [9.047, 9.963, 18.046], [1.156, 6.733, 18.428], [5.783, 1.512, 18.565], [7.651, 10.372, 16.107], [1.76, 2.622, 15.031], [3.6, 9.775, 17.868], [3.356, 6.873, 13.639], [0.077, 1.154, 18.215], [7.138, 4.356, 12.824], [2.211, 6.224, 15.392], [1.502, 4.161, 16.896], [3.54, 3.981, 15.503], [3.401, 1.226, 15.424], [2.232, 5.724, 12.277], [5.758, 8.453, 16.517]]}, "structure_after_r2SCAN": {"cell_angstrom": [10.5, 10.5, 29.0], "elements": "Si O Si O Si O Si Si O O O Si O Si O O O Si O O O O Si O Si O O O O Si O O O O O O Si Si Si Si Si O O O O O Si O O O O O O O O O Si O O O Si Si O O O Si O Si O O Si Si O O Hf Hf O O Hf O Hf O O O O Hf Hf O Hf O Hf O O Hf O O O O O Hf O Hf O O O O Hf O O O O Hf O O Hf O O Hf Hf O O Hf O Hf Hf O Hf O O O Hf O O O Hf O O O O O O Hf Hf O O Ga Sm O Sm O O Ga Sm Sm O Sm Sm O O O O O O O", "tags": "01010000111111011111110110011001001011101000011110000010000101001101001012122112212112211222111221112121111122121111221112221212122122122212122211111111111111111111", "positions_angstrom": [[3.743, 9.258, 7.175], [5.637, 3.036, 10.947], [0.996, 9.025, 6.334], [3.445, 1.565, 10.659], [5.669, 6.847, 7.341], [3.729, 0.395, 7.389], [1.188, 6.043, 6.014], [9.689, 3.949, 5.783], [9.943, 9.104, 11.949], [5.768, 7.681, 13.951], [0.732, 2.269, 10.969], [8.708, 1.38, 9.217], [1.551, 8.4, 10.582], [2.981, 4.44, 11.922], [6.398, 7.084, 8.766], [7.663, 6.08, 10.916], [8.706, 6.495, 13.276], [10.152, 3.445, 10.712], [0.329, 4.552, 9.758], [8.783, 0.343, 10.436], [7.009, 8.631, 19.93], [3.313, 4.07, 10.35], [3.985, 4.706, 6.136], [8.869, 2.82, 9.95], [5.738, 3.698, 12.436], [5.349, 4.508, 5.21], [6.988, 3.467, 7.044], [7.394, 9.091, 12.072], [4.531, 4.827, 12.537], [10.188, 5.199, 8.449], [9.614, 4.097, 7.41], [3.75, 9.063, 14.803], [8.946, 6.193, 8.733], [3.477, 3.138, 6.374], [1.684, 0.09, 12.111], [4.702, 2.614, 8.456], [8.32, 5.338, 12.2], [2.835, 5.253, 16.317], [4.298, 2.807, 10.032], [4.295, 1.884, 7.071], [1.896, 1.129, 10.857], [2.595, 9.152, 6.026], [4.532, 5.652, 7.386], [8.241, 4.316, 5.078], [0.747, 9.041, 7.945], [1.469, 8.224, 13.297], [1.05, 9.068, 11.996], [8.429, 8.406, 9.797], [9.675, 5.233, 16.114], [8.18, 1.117, 6.039], [0.695, 7.567, 5.667], [9.844, 1.242, 8.049], [0.072, 10.287, 5.846], [0.232, 5.026, 5.197], [1.653, 0.24, 9.525], [2.716, 5.594, 5.611], [6.854, 4.629, 5.892], [5.634, 1.477, 6.259], [7.288, 1.22, 8.45], [5.578, 2.612, 13.603], [9.772, 1.103, 6.397], [8.597, 9.378, 11.073], [5.046, 8.304, 6.839], [3.22, 8.6, 8.568], [9.591, 4.316, 11.982], [7.812, 6.946, 9.552], [6.85, 6.189, 6.402], [1.794, 9.165, 9.173], [0.929, 5.877, 7.625], [10.278, 2.436, 5.599], [5.394, 9.003, 14.881], [7.044, 1.832, 6.954], [6.302, 4.424, 16.113], [3.224, 3.302, 21.796], [8.285, 3.796, 16.348], [1.975, 6.794, 23.382], [6.078, 5.049, 23.806], [9.623, 3.422, 18.058], [3.035, 10.45, 19.652], [0.829, 5.045, 23.809], [1.976, 3.296, 23.382], [4.42, 1.466, 20.13], [8.473, 3.296, 21.797], [7.198, 3.399, 18.092], [7.108, 1.712, 19.926], [9.887, 8.544, 22.278], [7.225, 3.297, 23.383], [2.397, 3.226, 12.804], [3.217, 3.272, 19.663], [0.831, 8.545, 23.803], [4.638, 8.548, 22.278], [5.752, 10.298, 21.993], [0.917, 8.843, 16.372], [5.041, 2.739, 15.452], [4.556, 3.12, 18.089], [0.831, 1.547, 23.805], [8.472, 6.8, 21.796], [2.096, 1.709, 19.106], [1.284, 9.742, 19.117], [5.571, 8.744, 18.373], [3.272, 5.05, 23.755], [8.007, 6.846, 19.736], [0.501, 6.793, 21.993], [8.908, 2.116, 15.672], [4.192, 8.642, 19.978], [6.185, 1.612, 16.565], [8.123, 10.377, 19.751], [9.192, 6.875, 18.113], [0.503, 3.297, 21.992], [3.222, 10.296, 21.795], [3.851, 5.792, 17.481], [9.888, 5.045, 22.279], [4.455, 4.952, 20.054], [8.685, 8.649, 14.919], [2.584, 10.14, 16.083], [1.091, 0.976, 16.05], [8.522, 1.55, 23.754], [1.974, 10.295, 23.38], [10.501, 8.532, 18.205], [1.767, 4.609, 19.427], [9.61, 1.525, 20.13], [9.888, 1.547, 22.279], [6.08, 1.547, 23.808], [7.224, 6.798, 23.381], [8.378, 3.358, 19.752], [3.273, 8.547, 23.753], [5.742, 4.905, 18.202], [3.272, 1.548, 23.748], [9.56, 8.549, 20.137], [8.519, 5.048, 23.751], [4.638, 5.048, 22.279], [9.654, 5.114, 20.09], [8.523, 8.547, 23.755], [8.472, 10.298, 21.797], [0.15, 5.234, 18.162], [5.752, 3.297, 21.994], [3.223, 6.797, 21.796], [6.081, 8.55, 23.805], [7.094, 5.016, 19.873], [0.499, 10.296, 21.993], [6.237, 10.249, 14.394], [4.64, 1.547, 22.277], [7.226, 10.297, 23.384], [5.752, 6.799, 21.991], [6.565, 10.448, 18.34], [7.595, 8.069, 13.547], [2.969, 6.613, 19.537], [6.277, 6.842, 18.364], [10.46, 7.242, 14.847], [9.175, 10.176, 17.953], [1.246, 6.929, 18.24], [5.913, 1.763, 18.442], [7.811, 10.589, 15.916], [1.727, 2.791, 14.847], [3.718, 9.948, 17.766], [3.465, 6.98, 13.51], [0.192, 1.428, 18.024], [7.143, 4.406, 12.775], [2.258, 6.404, 15.333], [1.587, 4.312, 16.822], [3.59, 4.194, 15.334], [3.474, 1.423, 15.413], [2.213, 5.808, 12.158], [5.858, 8.702, 16.407]]}, "notes_on_the_results": {"known_limit": "Where our DFT code holds a lanthanide's 4f shell in the core, it uses pslibrary's PAW files with an added f projector. That projector was set by agreement with VASP, so a repeat in VASP isn't wholly independent. "}, "run_times": ["melt and quench of 2 cells with the learned potential PET-MAD, 64 runs (164 atoms): 3,313 to 5,301 s each on 4 vCPUs (AMD EPYC, Intel Xeon).", "r²SCAN relaxation in our DFT code, 128 runs (164 atoms): 157 to 1,051 s each on 16 vCPUs (AMD EPYC, Intel Xeon).", "HSE06 single point in our DFT code, 4 runs (164 atoms): 526 to 1,251 s each on 16 vCPUs (AMD EPYC, Intel Xeon)."]}